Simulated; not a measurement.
{"formula": "Eu2SiS4", "space_group": "P2_1", "property": "magnetic ground state among collinear orders", "method": {"name": "r²SCAN", "program": "dft", "known_error": "On compounds whose moments are Eu's in our tests, it told rightly whether a magnet has a net moment or is an antiferromagnet in 40 of 65, gave a net moment to 25 of the 51 antiferromagnets, and gave moments to all 6 that have no magnetic order. Its competing phases and elements may have used any of our builds. Put on one zero, their energies agreed within 0.13 meV per atom in nine of ten, but about one magnetic run in fifty ended in another state."}, "notes": ["The moments are spins alone, and a site's is that within a sphere whose radius is about 0.4 of its atom's shortest bond.", "A label such as Eu1 counts that element's sites, in the structure's order.", "r²SCAN can make the volume of a compound of divalent Eu 5% too small.", "r²SCAN puts europium's filled 4f states too high, so the real gap may be much wider than r²SCAN's."], "caution": "Some of these results are doubtful; see the notes after them.", "structure": {"cell": {"a": 6.527, "b": 6.669, "c": 8.061, "beta": 108.1}, "sites": [["Eu", "2a", 0.2145, -0.0051, 0.0491], ["Eu", "2a", 0.2698, 0, 0.5689], ["Si", "2a", 0.2257, 0.4685, 0.7993], ["S", "2a", 0.0067, 0.7343, 0.2658], ["S", "2a", 0.0282, 0.7286, 0.7448], ["S", "2a", 0.3961, 0.4415, 0.0687], ["S", "2a", 0.4209, 0.4487, 0.6324]], "relaxed_in": "r²SCAN", "starting_structure": "a calculated one from the Open Quantum Materials Database"}, "values": {"magnetic_order": "ferromagnetic", "kind_of_order_is_decided_in_this_method": true, "net_moment_μB_per_formula_unit": 14.0, "magnetisation_T": 0.98, "site_moments_μB": {"Eu1": 6.84, "Eu2": 6.88}, "list_of_orders": [{"order": "parallel spins", "energy_meV_per_magnetic_atom": 0}, {"order": "spins opposed in none of the Eu1–Eu2 pairs at 4.00 Å, none at 4.09 Å, none of the Eu1–Eu1 pairs at 4.27 Å, all of the Eu2–Eu2 pairs at 4.84 Å, none of the Eu1–Eu2 pairs at 5.99 Å, none at 6.03 Å and none at 6.07 Å", "energy_meV_per_magnetic_atom": 2.6}, {"order": "spins opposed in none of the Eu1–Eu2 pairs at 4.00 Å, none at 4.09 Å, all of the Eu1–Eu1 pairs at 4.27 Å, none of the Eu2–Eu2 pairs at 4.84 Å, all of the Eu1–Eu2 pairs at 5.99 Å, all at 6.03 Å and all at 6.07 Å", "energy_meV_per_magnetic_atom": 2.7}]}, "ground_state": {"method": "r²SCAN", "program": "dft", "energy_above_hull_meV_per_atom": 0}, "notes_on_the_results": {"notes": ["By their coarse meshes of k-points, the list's energies can be several meV off.", "The pairs that S bridges at over 140° are Eu–S–Eu at 5.99 to 6.67 Å (142 to 173°).", "This is the lowest state found from 18 collinear starts. The list's distances and energies, per Eu, are from rougher runs with fewer k-points, on the structure relaxed from parallel spins. With the full k-points, and relaxed only where that promised a gain, the best other state lies 2.6 meV per Eu higher. The list leaves out further states, from +3.2 up."]}}